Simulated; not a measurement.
{"formula": "Y3NiIn5", "space_group": "P-62m", "property": "relaxed structure and formation energy", "method": {"name": "r²SCAN", "program": "dft", "known_error": "On alloys and other crystals with few anions or none in our tests, it missed measured formation enthalpies by 0.05 eV per atom and volumes by 1.5% on average. Its competing phases and elements may have used any of our builds. Put on one zero, their energies agreed within 0.13 meV per atom in nine of ten, but about one magnetic run in fifty ended in another state."}, "notes": ["A learned potential took the relaxation's first steps, and DFT finished it. No distortion of lower symmetry was looked for, except any that an order of spins or orbitals brings, so the crystal may be unstable against one.", "The hull is built from a list of measured and predicted phases of these elements, in the same method. Most of those were relaxed by a learned potential and then loosely by DFT, which in a few left the potential's cell as it was.", "In our tests the cohesive energies of 22 transition metals missed by 0.4 eV per atom on average, and a compound carries its elements' errors in proportion.", "The states at the Fermi level are averaged over about 0.1 eV.", "A label such as In1 counts that element's sites, in the structure's order.", "The formation energy is relative to hcp Y (ferromagnetic in r²SCAN, unlike the real metal; the moments lower that metal by about 40 meV per Y atom), ferromagnetic fcc Ni and tetragonal In.", "Our list of phases has no other structure of this formula, so none was compared."], "structure": {"cell": {"a": 7.444, "c": 4.401}, "sites": [["Y", "3f", 0.3914, 0, 0], ["Ni", "1a", 0, 0, 0], ["In", "2d", "1/3", "2/3", 0.5], ["In", "3g", 0.7644, 0, 0.5]], "relaxed_in": "r²SCAN", "before_relaxation": {"source": "a guess, made by putting other elements into another crystal's structure, and relaxing or resizing it with learned potentials", "space_group": "P-62m", "cell": {"a": 7.457, "c": 4.382}, "sites": [["Y", "3f", 0.3905, 0, 0], ["Ni", "1a", 0, 0, 0], ["In", "2d", "1/3", "2/3", 0.5], ["In", "3g", 0.7641, 0, 0.5]]}}, "values": {"formation_energy_eV_per_atom": -0.604, "energy_above_hull_meV_per_atom": 0, "cohesive_energy_eV_per_atom": 3.83, "band_gap_eV": 0.0, "states_at_fermi_level_per_eV_per_atom": 0.29, "unenhanced_sommerfeld_coefficient_mJ_per_K2_per_mol_of_atoms": 0.67, "density_g_per_cm3": 7.07, "volume_Å3_per_atom": 23.47, "magnetic_order": "none", "dimensions_of_bonding": 3, "is_polar": false, "nearest_neighbours_Å": {"Ni–In": 2.81, "In–In": 2.91, "Y–Ni": 2.91}, "neighbours": {"Y": "1 Ni at 2.91 Å and 10 In (4 at 3.18, 4 at 3.36 and 2 at 3.54 Å)", "Ni": "6 In at 2.81 Å and 3 Y at 2.91 Å", "In1": "3 In at 2.91 Å and 6 Y at 3.18 Å", "In2": "2 Ni at 2.81 Å, 4 In (2 at 2.91 and 2 at 3.04 Å) and 6 Y (4 at 3.36 and 2 at 3.54 Å) [distorted cuboctahedron]"}, "shortest_distances_of_other_pairs_Å": {"Y–Y": 3.98}, "lowest_mixture_of_other_formulas": [{"formula": "Y3In5", "space_group": "Pnma", "share_of_atoms": 0.533, "formation_energy_eV_per_atom": -0.621, "structure_is_from": "the Materials Project"}, {"formula": "YNiIn2", "space_group": "Cmcm", "share_of_atoms": 0.267, "formation_energy_eV_per_atom": -0.535, "structure_is_from": "the Materials Project"}, {"formula": "Y3Ni2In4", "space_group": "P-6", "share_of_atoms": 0.2, "formation_energy_eV_per_atom": -0.593, "structure_is_by_analogy": true}], "energy_above_that_mixture_meV_per_atom": -12}, "notes_on_the_results": {"notes": ["The relaxed crystal is itself among the listed phases, one built by analogy with a form of Tm₃NiGa₅.", "No lower state came from starting with parallel or opposed spins.", "It has no gap, as the valence and conduction bands overlap, by at least 0.66 eV."]}, "run_times": {"relaxation_and_ground_state": ["The learned potential PET-OMat, first guess at the structure, which DFT may not use (9 atoms): 13 s on 4 vCPUs (AMD EPYC).", "r²SCAN single point, 8 runs: from 13 s (9 atoms, 200 k-points, light settings) to 32 s (18 atoms, 100 k-points, spin-polarised, light settings) on 4 vCPUs, summing to 2.7 min.", "r²SCAN single point, 2 runs (18 atoms, 144 k-points, spin-polarised, light settings): 26 to 29 s each on 16 vCPUs (AMD EPYC).", "r²SCAN relaxation (9 atoms, 225 k-points, 4 steps): 21 s on 4 vCPUs (AMD EPYC).", "r²SCAN relaxation (9 atoms, 539 k-points, 4 steps): 13 s on 16 vCPUs (AMD EPYC).", "r²SCAN single point with band energies, 2 runs (9 atoms, 243 k-points): 11 s (bands at 116 k-points) and 19 s (bands at 308 k-points) on 16 vCPUs (AMD EPYC).", "r²SCAN single point with band energies (9 atoms, 243 k-points, bands at 12 k-points): 16 s on 4 vCPUs (AMD EPYC).", "Together these used 40 vCPU-minutes."]}}